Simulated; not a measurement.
{"formula": "Ga", "space_group": "R-3m", "property": "Bader charges", "method": {"name": "r²SCAN, with Bader's analysis of the density", "program": "our DFT code", "known_error": "In our tests on over 100 crystals, our DFT code's and VASP's mean charges of an element differed by 0.01 e in the median, and by about 0.3 e at most, in perchlorates, where our DFT code's match a calculation with all the electrons."}, "notes": ["Sites are numbered by element in the order of the structure's list, and are given only where an element's atoms differ by 0.05 e or more.", "A Bader charge is not an oxidation state: in a salt it's usually smaller, and in an alloy it also counts how the atoms share the space.", "Our own script averages the atoms' charges, and gives any maximum of the density on a bond between two like atoms of a non-metal or metalloid to those atoms.", "Electrons between the atoms, as in an electride, count as an atom's unless the density has a maximum there.", "The remaining notes are on the crystal's structure and ground state.", "A real form can lie above another if it is made at high pressure or temperature. DFT can also misrank two forms, as r²SCAN puts rutile above anatase, and hcp Co above bcc."], "caution": "The crystal's structure or ground state is in some doubt; see the notes after the results.", "structure": {"cell": {"a": 9.038, "c": 16.949}, "sites": [["Ga", "3a", 0, 0, 0], ["Ga", "9e", 0.5, 0, 0], ["Ga", "18h", 0.1006, 0.8994, 0.5773], ["Ga", "18h", 0.0999, 0.9001, 0.1781], ["Ga", "18h", 0.1624, 0.8376, 0.9377]], "relaxed_in": "r²SCAN", "starting_structure": "a measured one from the Crystallography Open Database"}, "values": {"mean_charges_e": {"Ga": 0.0}, "charges_of_unlike_sites_e": {"Ga1": 0.04, "Ga2": -0.1, "Ga3": 0.02, "Ga4": 0.0, "Ga5": 0.03}, "mean_basin_volumes_Å3": {"Ga": 18.2}}, "ground_state": {"method": "r²SCAN", "program": "our DFT code", "energy_above_hull_meV_per_atom": 92, "magnetic_order": "none"}, "notes_on_the_results": {"notes": ["The remaining notes are on the crystal's structure and ground state.", "Another structure of this formula, a measured one (COD 9008085) in space group Cmce, lies 91 meV per atom below the crystal."]}, "run_times": {"this_property": ["Our DFT code, r²SCAN single point with Bader charges (22 atoms, 7×7×7 k-mesh): 33 s on 16 vCPUs (Intel Xeon)."]}}